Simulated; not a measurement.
{"formula": "Zr6NiBi2", "space_group": "P-62m", "property": "plasma frequency and Fermi velocity", "method": {"name": "r²SCAN", "program": "The DFT code and BoltzTraP2 26.3.1", "known_error": "In our tests on 28 metals, its plasma frequencies missed the measured ones by 13% in the median and were mostly too high, most of all in the magnets Fe and FeSn, at 1.7 and 2.6 times the measured."}, "notes": ["BoltzTraP2 interpolated the bands from 120 irreducible k-points. The sums over the Fermi surface are at 300 K, without spin–orbit coupling. The plasma frequency is Drude's, unscreened. All electrons are taken to have one mean free path λ, which isn't calculated. Correlations that make electrons heavier are left out."], "structure": {"cell": {"a": 7.87, "c": 3.718}, "sites": [["Zr", "3f", 0.3957, 0, 0], ["Zr", "3g", 0.7646, 0, 0.5], ["Ni", "1a", 0, 0, 0], ["Bi", "2d", "1/3", "2/3", 0.5]], "relaxed_in": "r²SCAN", "starting_structure": "a calculated one from the Materials Project"}, "values": {"plasma_frequency_eV": 3.04, "rms_fermi_velocity_1e5_m_per_s": 3.27, "resistivity_times_mean_free_path_1e-16_ohm_m2": 18.2, "lowest_plasma_frequency_eV": 1.66, "highest_plasma_frequency_eV": 4.71, "resistivity_times_mean_free_path_along_best_axis_1e-16_ohm_m2": 7.71, "resistivity_times_mean_free_path_along_worst_axis_1e-16_ohm_m2": 57.1}, "ground_state": {"method": "r²SCAN", "program": "dft", "energy_above_hull_meV_per_atom": 0, "magnetic_order": "none"}, "notes_on_the_results": {"notes": ["The plasma frequency is 1.66 eV in the ab plane and 4.71 along c, with a root mean square of 3.04. On their own k-mesh, these sums have 0.73 states per eV and atom at the Fermi level.", "The resistivity times λ is 57.1 × 10⁻¹⁶ Ω m² in the ab plane and 7.71 along c, with a harmonic mean of 18.2."]}, "run_times": {"this_property": ["r²SCAN single point with band energies (9 atoms, 275 k-points, bands at 49 k-points): 24 s on 4 vCPUs (AMD EPYC).", "r²SCAN single point with band energies, 2 runs (9 atoms, 275 k-points): 11 s (bands at 120 k-points) and 24 s (bands at 320 k-points) on 16 vCPUs (AMD EPYC).", "BoltzTraP2, band interpolation and Boltzmann transport, 2 runs (9 atoms, 8 bands): 3 s (49 irreducible k-points) and 4 s (120 irreducible k-points) on 4 vCPUs (AMD EPYC).", "Together these used 11 vCPU-minutes."]}}